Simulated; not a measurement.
{"kind": "the pinning of a ferroelectric domain wall by a point defect", "material": "BaTiO₃", "phase": "the tetragonal perovskite (P4mm), whose non-polar parent is cubic", "condition": "a bulk crystal with a and b held at SrTiO₃'s measured lattice constant (doi:10.1007/s002690000103) and c relaxed, as in an epitaxial film", "wall": "180° wall on (100)", "defect": "Sn in place of Ti, neutral", "site": "at (0.5, 0.5, 0.5) of the non-polar parent's cell", "method": "Plane-wave PAW DFT at 0 K, with no applied field and no zero-point energy, in our DFT code, whose builds are named with the runs below. The main method is r²SCAN+rVV10, on whose forces the structures were relaxed. The periodic cell has 180 sites and two walls, and is 35 Å long. Its vectors are held at the clean cell's, midway through a step. The defect repeats every 7.8 Å along the wall, one to 65 Å², and every energy is for that area. One wall was put at 4 places, 3.9 Å apart. At each, the defect began on its own site, wherever the switching had carried that, and its diffusion wasn't searched. Deep in a domain the defect lies 9.7 Å or more from either wall. Each time DFT relaxed it, the learned potential PET-MAD then relaxed 11 shaken copies, and DFT tried the lowest other forms that it found, and those from the wall's other places, if any. A wall's stated distance leaves out any slide or lean of under a fifth of a step. At its lowest place, the host's moves and any empty site count from a clean cell whose wall lies only about there, which can shift them by 0.1 Å or more. A climbing elastic band joins each place to the next. It began on the clean wall's path, and on another too where PET-MAD found a lower one from other orders of the moving rows. The wall was held flat, so that all the rows of atoms in one plane reverse together, and PET-MAD proposed the band's steps. A wall that moves row by row meets lower barriers. The values in r²SCAN, PBEsol, LDA and HSE06 are single points on the main method's structures, which tend to agree better than separate relaxations would. In one test such points' barriers in the LDA and HSE06 changed by 15 mJ/m² with the cell's length, or about a fifth of a typical 180° wall's. Our DFT code's energies are on a shifted 3×3×1 k-mesh, where the relaxations and the images of the bands had 2×2×1, at a cutoff of 540 eV (510 in HSE06). Its search for lower electronic states was on for each of those points, which were closed shells, without spin.", "numerical_checks": "For 55 cases in AlN, GaN and ZnO, a cell of 1.5 or 2 times the area, with longer columns, changed 54 bindings by 0.012 eV on average (7% of their mean size, and 0.15 eV at most, though some under 0.04 eV rose by half or more), and one by 0.22 eV, or 46% (GaN's N vacancy with a charge of +3, which took another form in the wider cell). But the barrier through the defect, less the clean wall's, fell in 46 of the 47 that have one, on average by about 100% of its mean size, and in nine enough to change its sign. For three defects in PbTiO₃, at 2.25 times the area, those two changes were 27% and 87%. For six at HfO₂'s Pbca wall, at twice the area, they were 7% and 104%, and for a charged vacancy the second changed sign. At another of HfO₂'s (010) walls three bindings fell by 8 to 38%, most for a charged vacancy that had held the wall partway through a step. So barriers, and such bindings, hold only for the cell that is named. Other walls of fluorites, and the niobates, hadn't been compared so. In 16 cases VASP's bindings on the same structures differed by 4% on average. Three times as many shaken copies changed none of 15 defects in AlN, HfO₂ and PbTiO₃ by over 1 meV, but shakes can miss a lower form altogether. Only fluorites can have had such starts, and the method says if they did. ", "series": ["The 180° wall on (100), in BaTiO₃, a bulk crystal with a and b held at SrTiO₃'s measured lattice constant (doi:10.1007/s002690000103) and c relaxed, as in an epitaxial film, with a defect at (0.5, 0.5, 0.5) of the non-polar parent's cell, in a supercell of 180 sites, changing the defect"], "lab_check": "No measured barrier or binding energy was found, nor any directly measured wall energy, so those are unchecked. The check on walls' widths was missed. In the main method PbTiO₃'s 90° wall has a width 2ξ of 3.5 Å, against 10 to 15 Å imaged at room temperature (65 to 77% less), and its energy of 70 mJ/m² is 40% above an estimate from those images (both as quoted in arXiv:cond-mat/0109257). Its 180° wall on SrTiO₃'s lattice goes from −90% to +90% in 1.4 cells, against 2 to 3 (arXiv:2209.01912). BaTiO₃'s 90° wall couldn't be compared, since its unstrained tetragonal phase is unstable at 0 K. PbTiO₃'s c/a is 1.086 in the main method and 1.167 in plain r²SCAN, against 1.064 at room temperature (2 and 10% more; doi:10.1107/S2052520616005114). Fe paired with an oxygen vacancy pins walls more than Nb does, as the hardening of PZT suggests (PMC5458888).", "frame": "The wall lies in the xy plane, with the domain A above it and B below, and a step moves it upwards, so that B grows. From the non-polar parent, A's cations are shifted against its anions towards +x, and B's towards −x, and at a 90° wall both towards +z as well. A row is a line of atoms along x.", "meanings": "The binding energy is how far the lowest of the wall's places lies below the defect deep in the domain that it prefers. It's about zero or negative for a defect that repels the wall. The highest climb is the largest rise from any place to a later one as the wall passes, where steps beyond those calculated are taken to have the clean barrier.", "binding_energy_eV": {"r²SCAN+rVV10": 0.032, "r²SCAN": 0.033, "PBEsol": 0.034, "LDA": 0.035, "HSE06": 0.033}, "energy_deep_in_B_less_that_deep_in_A_eV": {"r²SCAN+rVV10": 0.0, "r²SCAN": 0.0, "PBEsol": -0.001, "LDA": -0.001, "HSE06": 0.0}, "clean_wall's_barrier_eV": {"r²SCAN+rVV10": 0.321, "r²SCAN": 0.337, "PBEsol": 0.335, "LDA": 0.378, "HSE06": 0.435}, "barrier_of_the_step_through_the_defect_upwards_and_downwards_eV": {"r²SCAN+rVV10": [0.161, 0.161], "r²SCAN": [0.169, 0.169], "PBEsol": [0.169, 0.169], "LDA": [0.189, 0.189], "HSE06": [0.218, 0.218]}, "highest_climb_to_pass_the_defect_upwards_and_downwards_eV": {"r²SCAN+rVV10": [0.354, 0.354], "r²SCAN": [0.37, 0.37], "PBEsol": [0.369, 0.369], "LDA": [0.413, 0.413], "HSE06": [0.468, 0.468]}, "agreement": "The methods agree on the sign of the defect's binding energy to the wall, and span 9% of the largest value. The methods agree on the sign of the barrier of the step through the defect, as the mean of its two directions, less the clean wall's, and span 26% of the largest value. The methods agree on the sign of the highest climb to pass the defect, in the harder direction, less the clean wall's barrier, and span 6% of the largest value.", "as_the_wall_passes": {"states": ["defect deep in A", "wall 5.8 Å below the defect", "top of band 1", "wall 1.9 Å below the defect", "top of band 2", "wall 1.9 Å above the defect", "top of band 3", "wall 5.8 Å above the defect", "defect deep in B"], "energies_eV": {"r²SCAN+rVV10": [0.0, -0.002, 0.301, -0.033, 0.128, -0.033, 0.301, -0.002, 0.0], "r²SCAN": [0.0, -0.001, 0.317, -0.033, 0.136, -0.033, 0.317, -0.002, 0.0], "PBEsol": [0.0, -0.002, 0.313, -0.034, 0.134, -0.034, 0.313, -0.002, -0.001], "LDA": [0.0, -0.002, 0.355, -0.035, 0.154, -0.035, 0.355, -0.002, -0.001], "HSE06": [0.0, -0.001, 0.414, -0.033, 0.185, -0.034, 0.414, -0.001, 0.0]}}, "in_r²SCAN+rVV10": {"clean_wall_energy_mJ_per_m2": 18, "single_domain": {"lattice_Å": {"a": 3.905, "c": 4.159}, "tensile_stress_GPa": {"a": -4.9, "c": 0.0}, "change_of_polarisation_as_the_wall_passes_by_Berry_phases_µC_per_cm2": 86.8}, "deep_in_A": {"Sn in place of Ti": {"distances_to_the_nearest_counter_ions_Å": [2.01, 2.01, 2.02, 2.02, 2.09, 2.17], "Bader_charge": 2.57}, "furthest_move_of_a_host_atom": "O, by 0.14 Å"}, "deep_in_B": {"Sn in place of Ti": {"distances_to_the_nearest_counter_ions_Å": [2.01, 2.01, 2.02, 2.02, 2.1, 2.17], "Bader_charge": 2.57}, "furthest_move_of_a_host_atom": "O, by 0.14 Å"}, "at_the_lowest_of_the_wall's_places": {"Sn in place of Ti": {"distances_to_the_nearest_counter_ions_Å": [2.01, 2.01, 2.02, 2.02, 2.12, 2.15], "Bader_charge": 2.57}, "furthest_move_of_a_host_atom": "O, by 0.15 Å"}}, "from_the_last_filled_level_to_the_first_empty_one_on_the_k-mesh_deep_in_A_deep_in_B_and_at_the_lowest_place_eV": {"r²SCAN+rVV10": [2.53, 2.53, 2.53], "HSE06": [3.64, 3.64, 3.64], "with_the_walls_and_no_defect": {"r²SCAN+rVV10": 2.52, "HSE06": 3.63}}, "structure_in_r²SCAN+rVV10": {"about": "The atoms within 3.9 Å of the defect at the lowest of the wall's places, in Å from it.", "atoms": ["Sn 0.000 0.000 0.000", "O -0.050 2.010 -0.002", "O -0.049 -2.010 -0.002", "O 0.029 0.000 -2.023", "O -0.038 0.000 2.024", "O 2.117 0.000 0.002", "O -2.152 0.000 -0.001", "Ba -2.055 1.962 1.976", "Ba -2.055 -1.962 1.976", "Ba 2.084 -1.956 -1.973", "Ba 2.084 1.957 -1.973", "Ba -2.112 1.962 -1.971", "Ba -2.112 -1.962 -1.971", "Ba 2.141 -1.952 1.970", "Ba 2.141 1.953 1.970"]}, "notes_on_the_results": {"doubts": ["Deep in A the defect shifted 1 of the rows beside it by over a third of a reversal.", "Deep in B the defect shifted 1 of the rows beside it by over a third of a reversal."]}, "run_times": ["r²SCAN+rVV10 relaxation of the unit cell in our DFT code, with starts or steps proposed by the learned potential PET-MAD, and its Berry phases, 2 runs (5 atoms): 30 to 33 s each on 8 vCPUs (AMD EPYC).", "r²SCAN+rVV10 relaxations and elastic bands of a clean wall in our DFT code, with starts or steps proposed by the learned potential PET-MAD (45 atoms): 736 s on 8 vCPUs (AMD EPYC).", "r²SCAN+rVV10 single points in our DFT code, with a search for lower electronic states (45 atoms): 212 s on 8 vCPUs (AMD EPYC).", "r²SCAN+rVV10 relaxations and elastic bands of the clean wall in the defect's cell, in our DFT code, with starts or steps proposed by the learned potential PET-MAD (180 atoms): 3,442 s on 16 vCPUs (AMD EPYC).", "r²SCAN+rVV10 relaxations of the defect with the wall at one place, in our DFT code, with starts or steps proposed by the learned potential PET-MAD, 6 runs (180 atoms): 224 to 913 s each on 16 vCPUs (AMD EPYC, Intel Xeon).", "r²SCAN+rVV10 relaxations in our DFT code, where the defect's forms at the wall's places differed, from each other's: 7 s on 16 vCPUs (Intel Xeon).", "r²SCAN+rVV10 elastic bands of one step of the wall, in our DFT code, with starts or steps proposed by the learned potential PET-MAD, 3 runs (180 atoms): 1,189 to 2,158 s each on 16 vCPUs (Intel Xeon).", "r²SCAN+rVV10 single points in our DFT code, with a search for lower electronic states, 2 runs (180 atoms): 2,652 to 3,433 s each on 16 vCPUs (Intel Xeon, Intel Xeon 6975P-C).", "r²SCAN single points in our DFT code, with a search for lower electronic states, 2 runs (180 atoms): 2,576 to 3,527 s each on 16 vCPUs (AMD EPYC 9755, Intel Xeon).", "PBEsol single points in our DFT code, with a search for lower electronic states, 2 runs (180 atoms): 1,126 to 1,127 s each on 16 vCPUs (AMD EPYC 9755, Intel Xeon).", "LDA single points in our DFT code, with a search for lower electronic states, 2 runs (180 atoms): 327 to 1,014 s each on 16 vCPUs (AMD EPYC, Intel Xeon 6975P-C).", "HSE06 single points in our DFT code, with a search for lower electronic states, 2 runs (180 atoms): 205 to 364 s each on one H100."]}